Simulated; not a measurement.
{"formula": "Ga3Ge", "space_group": "P6_3/mmc", "property": "relaxed structure and formation energy", "method": {"name": "r²SCAN", "program": "dft", "known_error": "On alloys and other crystals with few anions or none in our tests, it missed measured formation enthalpies by 0.05 eV per atom and volumes by 1.5% on average. Its competing phases and elements may have used any of our builds. Put on one zero, their energies agreed within 0.13 meV per atom in nine of ten, but about one magnetic run in fifty ended in another state."}, "notes": ["A learned potential took the relaxation's first steps, and DFT finished it. No distortion of lower symmetry was looked for, except any that an order of spins or orbitals brings, so the crystal may be unstable against one.", "The hull is built from a list of measured and predicted phases of these elements, in the same method. Most of those were relaxed by a learned potential and then loosely by DFT, which in a few left the potential's cell as it was.", "The states at the Fermi level are averaged over about 0.1 eV.", "The formation energy is relative to α-Ga and diamond Ge.", "The relaxed crystal is itself among the listed phases, one from the Materials Project."], "values": {"formation_energy_eV_per_atom": 0.261, "energy_above_hull_meV_per_atom": 261, "cohesive_energy_eV_per_atom": 2.84, "band_gap_eV": 0.0, "states_at_fermi_level_per_eV_per_atom": 0.4, "unenhanced_sommerfeld_coefficient_mJ_per_K2_per_mol_of_atoms": 0.95, "density_g_per_cm3": 6.44, "volume_Å3_per_atom": 18.16, "magnetic_order": "none", "dimensions_of_bonding": 3, "is_polar": false, "nearest_neighbours_Å": {"Ga–Ga": 2.92, "Ga–Ge": 2.92}, "neighbours": {"Ga": "8 Ga (4 at 2.92 and 4 at 2.98 Å) and 4 Ge (2 at 2.92 and 2 at 2.98 Å) [anticuboctahedron]", "Ge": "12 Ga (6 at 2.92 and 6 at 2.98 Å) [anticuboctahedron]"}, "lowest_mixture_of_other_formulas": [{"formula": "Ga", "share_of_atoms": 0.75}, {"formula": "Ge", "share_of_atoms": 0.25}], "energy_above_that_mixture_meV_per_atom": 261}, "structure": {"cell": {"a": 5.846, "c": 4.908}, "sites": [["Ga", "6h", 0.8332, 0.6664, 0.25], ["Ge", "2c", "1/3", "2/3", 0.25]], "relaxed_in": "r²SCAN", "before_relaxation": {"source": "a calculated one from the Alexandria database", "space_group": "P6_3/mmc", "cell": {"a": 5.93, "c": 5.004}, "sites": [["Ga", "6h", 0.8335, 0.667, 0.25], ["Ge", "2c", "1/3", "2/3", 0.25]]}}, "notes_on_the_results": {"notes": ["Another structure of this formula, one from the Materials Project in space group Pm-3m, lies 13 meV per atom below the crystal. That structure has a formation energy of 0.248 eV per atom and 18.3 Å³ per atom, and is listed with 4 atoms in its primitive cell. On its own mesh of k-points, that structure's gap is zero in r²SCAN.", "No lower state came from starting with parallel or opposed spins."]}, "run_times": {"relaxation_and_ground_state": ["The learned potential PET-MAD, first guess at the structure, which DFT may not use (8 atoms): 10 s on 4 vCPUs (Intel Xeon).", "r²SCAN single point, 5 runs (8 atoms): from 8 s (288 k-points, light settings) to 15 s (80 k-points, spin-polarised) on 4 vCPUs (Intel Xeon), summing to 56 s.", "r²SCAN single point, 4 runs (16 atoms, 144 k-points, spin-polarised, light settings): 8 to 24 s each on 16 vCPUs, summing to 57 s.", "r²SCAN relaxation (8 atoms, 392 k-points, 12 steps): 37 s on 4 vCPUs (Intel Xeon).", "r²SCAN relaxation (8 atoms, 810 k-points, 7 steps): 6 s on 16 vCPUs (AMD EPYC).", "r²SCAN single point with band energies (8 atoms, 392 k-points, bands at 148 k-points): 19 s on 4 vCPUs (Intel Xeon).", "Together these used 25 vCPU-minutes."]}}